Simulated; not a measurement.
{"formula": "Nb2Mn3Pt4", "space_group": "C2/m", "property": "plasma frequency and Fermi velocity", "method": {"name": "r²SCAN", "program": "The DFT code and BoltzTraP2 26.3.1", "known_error": "In our tests on 28 metals, its plasma frequencies missed the measured ones by 13% in the median and were mostly too high, most of all in the magnets Fe and FeSn, at 1.7 and 2.6 times the measured."}, "notes": ["BoltzTraP2 interpolated the bands from 4730 irreducible k-points. The sums over the Fermi surface are at 300 K, without spin–orbit coupling. The plasma frequency is Drude's, unscreened. All electrons are taken to have one mean free path λ, which isn't calculated. Correlations that make electrons heavier are left out.", "These are the figures of the magnetic order that is given, and can change much with that order.", "The remaining notes are on the crystal's structure and ground state.", "r²SCAN can give a metal moments that are too large, or that the real one lacks, and can choose the wrong order.", "r²SCAN's large moments on Mn made several metals' volumes over 5% too large in our tests."], "structure": {"cell": {"a": 8.836, "b": 3.898, "c": 8.44, "beta": 108.07}, "sites": [["Nb", "4i", 0.333, 0, 0.781], ["Mn", "2a", 0, 0, 0], ["Mn", "4i", 0.34, 0, 0.4434], ["Pt", "4i", 0.0112, 0, 0.3359], ["Pt", "4i", 0.3344, 0, 0.1113]], "relaxed_in": "r²SCAN", "starting_structure": "a calculated one from the Alexandria database"}, "values": {"plasma_frequency_eV": 2.44, "rms_fermi_velocity_1e5_m_per_s": 2.48, "resistivity_times_mean_free_path_1e-16_ohm_m2": 22.9, "lowest_plasma_frequency_eV": 1.8, "highest_plasma_frequency_eV": 3.06, "resistivity_times_mean_free_path_along_best_axis_1e-16_ohm_m2": 14.5, "resistivity_times_mean_free_path_along_worst_axis_1e-16_ohm_m2": 42.5}, "ground_state": {"method": "r²SCAN", "program": "dft", "energy_above_hull_meV_per_atom": 94, "magnetic_order": "antiferromagnetic"}, "notes_on_the_results": {"notes": ["The plasma frequency is 3.06 eV along b, 2.28 normal to the ab plane and 1.80 along a, with a root mean square of 2.44. On their own k-mesh, these sums have 0.57 states per eV and atom at the Fermi level.", "The resistivity times λ is 14.5 × 10⁻¹⁶ Ω m² along b, 26.0 at 7° from the normal to the ab plane and 42.5 at 7° from a, with a harmonic mean of 22.9."]}, "run_times": {"this_property": ["r²SCAN single point with band energies, 26 runs (18 atoms, 360 k-points, spin-polarised): from 45 s (bands at 82 k-points) to 3.3 min (bands at 335 k-points) on 16 vCPUs, summing to 44 min.", "BoltzTraP2, band interpolation and Boltzmann transport, 4 runs (18 atoms, 20 bands): from 5 s (614 irreducible k-points) to 18 s (1,675 irreducible k-points) on 4 vCPUs, summing to 37 s.", "BoltzTraP2, band interpolation and Boltzmann transport (18 atoms, 20 bands, 4,730 irreducible k-points): 63 s on 32 vCPUs (AMD EPYC).", "Together these used 12 vCPU-hours."]}}